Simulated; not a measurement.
{"material": "amorphous Ga₀.₉Si₀.₁O₁.₅₅ on Si", "family": "amorphous insulators on silicon, germanium and other cubic channels", "design": {"channel": "Si", "host": "Ga", "guest": "Si", "share": 0.1, "nitrogen": 0}, "what": "one cell of amorphous Ga₀.₉Si₀.₁O₁.₅₅", "formula": "Ga44O76Si5", "method": "Quenched from the melt with the learned potential PET-MAD, which also gave the vibrations, and relaxed with its cell in r²SCAN (our DFT code). The gap with vibrations is from one snapshot, so its difference from the gap at rest is noisy. A gap is at Γ. It passes over one filled level for every 20 anions, and up to as many empty ones that are spread over fewer than ten atoms. The optical permittivity is from r²SCAN in VASP.", "check_against_measurements": {"summary": "This method failed its check, against internal photoemission from one group on 12 channels and photoemission from seven groups on silicon. Between channels, a change in the insulator's conduction edge over the channel's valence edge was 0.68 eV off (root mean square), where 0.5 was allowed and predicting no change gives 0.70. A change of insulator was 0.69 eV off for electrons, against 0.64, and 0.87 for holes, against 0.92. Without silica, both were about twice as far off as predicting no change. Against internal photoemission, the conduction edges of insulators other than silica lay 0.5 eV too low on silicon, on average, and 0.5 eV too high on germanium. Barriers for holes were 0.7 eV too high on average, and Al₂O₃'s and HfO₂'s on silicon 0.9 to 2.3 eV too high. Nine of the alloy channels weren't compared, SiGe among them. The channel's gap, which the barrier for electrons subtracts, is unchecked, as are the density, the permittivity and the bonds.", "properties": {}}, "caveats": ["By our own rule, a cell is partly crystallised if its cations' strongest Bragg peak is over half a perfect crystal's. Glassy ones have 0.15 to 0.4 of it, and some lie between.", "The hybrid's gaps of these glasses can miss those of real films by about 2 eV either way. Silica's is 9.9 eV against a measured 8.9 (Afanas'ev and Stesmans, 2000)."], "quench_ps": 14.7, "partly_crystallised": false, "density_g_cm3": 4.766, "optical_permittivity_zz": 3.273, "gap_ev": {"r2scan": 2.772, "hse06": 3.919, "dielectric_dependent_pbe0": 5.218, "dielectric_dependent_pbe0_with_vibrations": 5.059}, "cations": {"Ga": {"anions_around": 4.523, "median_bond_angstrom": 1.886}, "Si": {"anions_around": 4.0, "median_bond_angstrom": 1.634}}, "largest_force_left_ev_angstrom": 0.023, "structure_from_learned_potential": {"lattice_angstrom": [[11.617, 0.0, 0.0], [0.0, 11.617, 0.0], [0.0, 0.0, 11.617]], "sites_fractional": [["O", 0.2371, 0.9239, 0.5612], ["O", 0.1678, 0.1775, 0.7165], ["O", 0.0591, 0.0176, 0.4582], ["O", 0.7242, 0.9719, 0.1877], ["Ga", 0.2749, 0.28, 0.6712], ["Si", 0.0988, 0.9371, 0.5601], ["Ga", 0.3989, 0.6504, 0.0342], ["Ga", 0.4193, 0.148, 0.2714], ["O", 0.3139, 0.3949, 0.0336], ["O", 0.1578, 0.5993, 0.6394], ["Ga", 0.3281, 0.8023, 0.8042], ["Ga", 0.3574, 0.0076, 0.6195], ["Si", 0.6366, 0.8578, 0.2023], ["O", 0.7085, 0.4655, 0.0659], ["O", 0.2274, 0.3634, 0.5426], ["O", 0.4967, 0.5601, 0.1357], ["O", 0.1261, 0.3964, 0.2079], ["Ga", 0.5154, 0.2078, 0.5456], ["Ga", 0.2269, 0.429, 0.9063], ["Ga", 0.853, 0.9769, 0.2852], ["O", 0.335, 0.7247, 0.6473], ["Ga", 0.6031, 0.35, 0.8219], ["Ga", 0.7284, 0.4049, 0.3812], ["Ga", 0.2624, 0.4639, 0.1676], ["O", 0.3634, 0.9187, 0.9787], ["Ga", 0.0951, 0.6427, 0.7811], ["Ga", 0.5854, 0.6703, 0.8175], ["Ga", 0.6533, 0.0704, 0.073], ["O", 0.6988, 0.4766, 0.833], ["O", 0.8813, 0.3908, 0.9332], ["O", 0.0998, 0.5188, 0.8774], ["O", 0.5168, 0.11, 0.0025], ["O", 0.0671, 0.7991, 0.532], ["Ga", 0.0156, 0.4268, 0.3244], ["O", 0.5718, 0.8633, 0.324], ["Si", 0.4137, 0.9163, 0.1082], ["O", 0.484, 0.343, 0.4681], ["O", 0.6756, 0.4831, 0.5124], ["Ga", 0.6781, 0.6462, 0.4747], ["Si", 0.7798, 0.4875, 0.9439], ["O", 0.7447, 0.0009, 0.4198], ["O", 0.9175, 0.8657, 0.8723], ["O", 0.1603, 0.7924, 0.8113], ["Ga", 0.6459, 0.6184, 0.086], ["Ga", 0.7571, 0.141, 0.4939], ["Ga", 0.8407, 0.2179, 0.944], ["Ga", 0.4957, 0.5186, 0.2871], ["O", 0.3994, 0.533, 0.5556], ["Ga", 0.8334, 0.2412, 0.2258], ["O", 0.0059, 0.7149, 0.0759], ["O", 0.6431, 0.1393, 0.5954], ["O", 0.0066, 0.3978, 0.6737], ["O", 0.5, 0.9447, 0.5682], ["O", 0.5563, 0.9075, 0.0955], ["O", 0.5203, 0.5542, 0.7334], ["O", 0.3348, 0.1693, 0.9026], ["O", 0.33, 0.6433, 0.8785], ["O", 0.9592, 0.9576, 0.1473], ["Ga", 0.6024, 0.3481, 0.121], ["O", 0.9123, 0.1237, 0.3027], ["Ga", 0.3597, 0.5668, 0.7181], ["Ga", 0.442, 0.6826, 0.5035], ["Ga", 0.3328, 0.3616, 0.4256], ["O", 0.5302, 0.3266, 0.6865], ["O", 0.3865, 0.7845, 0.1525], ["O", 0.5359, 0.3456, 0.9665], ["O", 0.2967, 0.2298, 0.3361], ["Ga", 0.5361, 0.4526, 0.5908], ["O", 0.9008, 0.1717, 0.56], ["O", 0.1252, 0.305, 0.9169], ["O", 0.6978, 0.7762, 0.7657], ["O", 0.6945, 0.7359, 0.1762], ["O", 0.7976, 0.0287, 0.7327], ["O", 0.3089, 0.7127, 0.4139], ["Ga", 0.21, 0.7242, 0.5414], ["O", 0.8662, 0.3969, 0.2796], ["O", 0.5783, 0.0145, 0.795], ["O", 0.0406, 0.9804, 0.686], ["Ga", 0.1616, 0.2419, 0.2528], ["Ga", 0.5807, 0.8644, 0.6847], ["O", 0.4867, 0.7979, 0.7923], ["O", 0.1608, 0.1394, 0.1422], ["Ga", 0.2706, 0.7294, 0.2525], ["O", 0.0609, 0.5255, 0.432], ["O", 0.5828, 0.7366, 0.5662], ["O", 0.3806, 0.0145, 0.1983], ["O", 0.7069, 0.2234, 0.8329], ["O", 0.3356, 0.9669, 0.7697], ["Ga", 0.0075, 0.3679, 0.8248], ["Ga", 0.9098, 0.768, 0.4651], ["O", 0.7961, 0.6251, 0.9696], ["Ga", 0.8512, 0.7988, 0.7342], ["Ga", 0.0302, 0.0805, 0.0842], ["Ga", 0.0647, 0.9162, 0.8393], ["Ga", 0.9961, 0.1549, 0.4361], ["O", 0.2648, 0.6155, 0.1334], ["O", 0.7557, 0.0601, 0.9503], ["O", 0.7416, 0.2494, 0.3801], ["Ga", 0.5844, 0.9769, 0.4308], ["Ga", 0.0162, 0.8153, 0.1931], ["O", 0.3037, 0.4153, 0.7649], ["O", 0.9456, 0.205, 0.8227], ["Ga", 0.921, 0.7207, 0.9506], ["O", 0.5524, 0.6724, 0.9703], ["O", 0.1467, 0.8123, 0.273], ["O", 0.9109, 0.8349, 0.3217], ["O", 0.8495, 0.8412, 0.5874], ["O", 0.3461, 0.4668, 0.3062], ["Ga", 0.099, 0.4629, 0.5704], ["Ga", 0.9314, 0.1071, 0.7016], ["O", 0.6186, 0.4218, 0.2678], ["O", 0.0674, 0.2781, 0.3792], ["O", 0.7024, 0.2201, 0.1305], ["Ga", 0.4329, 0.0315, 0.8849], ["O", 0.507, 0.1126, 0.398], ["O", 0.9188, 0.1993, 0.0821], ["Ga", 0.1771, 0.1621, 0.8718], ["Ga", 0.4152, 0.2509, 0.0134], ["Si", 0.7005, 0.0799, 0.8174], ["O", 0.9395, 0.6688, 0.7905], ["O", 0.4621, 0.2643, 0.1679], ["O", 0.0948, 0.0389, 0.934], ["O", 0.3737, 0.1653, 0.6065], ["O", 0.8247, 0.641, 0.4345], ["O", 0.5418, 0.6301, 0.3836]]}, "structure_after_r2scan": {"lattice_angstrom": [[11.962, -0.029, 0.047], [-0.029, 11.381, -0.306], [0.047, -0.306, 11.33]], "sites_fractional": [["O", 0.225, 0.9178, 0.5644], ["O", 0.1718, 0.1665, 0.7122], ["O", 0.0618, 0.0222, 0.4525], ["O", 0.727, 0.9701, 0.1868], ["Ga", 0.2627, 0.2808, 0.6633], ["Si", 0.0902, 0.9317, 0.5486], ["Ga", 0.4032, 0.6483, 0.0392], ["Ga", 0.4191, 0.1616, 0.2731], ["O", 0.3156, 0.3973, 0.0334], ["O", 0.1554, 0.6052, 0.636], ["Ga", 0.3287, 0.8078, 0.8187], ["Ga", 0.3461, 0.0105, 0.6169], ["Si", 0.6332, 0.8643, 0.2065], ["O", 0.7099, 0.4669, 0.0623], ["O", 0.2191, 0.3736, 0.5395], ["O", 0.4976, 0.5565, 0.1382], ["O", 0.1372, 0.4049, 0.2209], ["Ga", 0.5115, 0.2118, 0.5439], ["Ga", 0.2259, 0.4301, 0.9086], ["Ga", 0.8536, 0.9593, 0.2881], ["O", 0.337, 0.7257, 0.6561], ["Ga", 0.6116, 0.3466, 0.8212], ["Ga", 0.7476, 0.4399, 0.3764], ["Ga", 0.2709, 0.4679, 0.1758], ["O", 0.3647, 0.914, 0.9771], ["Ga", 0.0974, 0.6437, 0.786], ["Ga", 0.5851, 0.6813, 0.8201], ["Ga", 0.6514, 0.0655, 0.0707], ["O", 0.7077, 0.4723, 0.8263], ["O", 0.8842, 0.3927, 0.9341], ["O", 0.1032, 0.5182, 0.8776], ["O", 0.519, 0.1127, 0.0003], ["O", 0.0624, 0.7902, 0.522], ["Ga", 0.0105, 0.4308, 0.3155], ["O", 0.5673, 0.8743, 0.3289], ["Si", 0.4143, 0.9201, 0.1101], ["O", 0.4881, 0.3483, 0.4661], ["O", 0.6802, 0.4956, 0.529], ["Ga", 0.6907, 0.6568, 0.4923], ["Si", 0.7837, 0.4901, 0.9416], ["O", 0.7515, 0.9951, 0.421], ["O", 0.9135, 0.8612, 0.8609], ["O", 0.1601, 0.7957, 0.8133], ["Ga", 0.6411, 0.6157, 0.0892], ["Ga", 0.7576, 0.1506, 0.4831], ["Ga", 0.8428, 0.2179, 0.944], ["Ga", 0.504, 0.5197, 0.2932], ["O", 0.4014, 0.5313, 0.5571], ["Ga", 0.8307, 0.2386, 0.2281], ["O", 0.0215, 0.7143, 0.0613], ["O", 0.6338, 0.1208, 0.5704], ["O", 0.0084, 0.3923, 0.6705], ["O", 0.4817, 0.9421, 0.5654], ["O", 0.554, 0.9162, 0.0997], ["O", 0.5198, 0.5549, 0.74], ["O", 0.3323, 0.1687, 0.9101], ["O", 0.3308, 0.6463, 0.8843], ["O", 0.9608, 0.9478, 0.15], ["Ga", 0.6079, 0.348, 0.1223], ["O", 0.9044, 0.1181, 0.3041], ["Ga", 0.3638, 0.5671, 0.725], ["Ga", 0.4447, 0.6889, 0.5091], ["Ga", 0.3418, 0.3883, 0.441], ["O", 0.5432, 0.3226, 0.6812], ["O", 0.3923, 0.7892, 0.1582], ["O", 0.5396, 0.3477, 0.9653], ["O", 0.3005, 0.2463, 0.3428], ["Ga", 0.5447, 0.4579, 0.594], ["O", 0.8945, 0.1734, 0.5602], ["O", 0.1258, 0.3045, 0.9161], ["O", 0.6974, 0.7819, 0.7746], ["O", 0.6887, 0.7392, 0.1793], ["O", 0.7902, 0.0188, 0.7177], ["O", 0.3127, 0.7178, 0.4205], ["Ga", 0.2137, 0.7354, 0.5508], ["O", 0.8735, 0.398, 0.2577], ["O", 0.5775, 0.0194, 0.786], ["O", 0.0263, 0.9726, 0.6772], ["Ga", 0.1664, 0.2481, 0.2683], ["Ga", 0.5684, 0.8741, 0.6884], ["O", 0.4857, 0.8061, 0.8028], ["O", 0.1498, 0.1388, 0.1554], ["Ga", 0.2781, 0.7377, 0.2595], ["O", 0.0244, 0.5449, 0.4368], ["O", 0.5824, 0.7446, 0.5787], ["O", 0.373, 0.0267, 0.1942], ["O", 0.7129, 0.2187, 0.8335], ["O", 0.3345, 0.97, 0.7701], ["Ga", 0.0094, 0.3661, 0.8258], ["Ga", 0.9254, 0.6982, 0.4387], ["O", 0.7984, 0.6306, 0.9711], ["Ga", 0.8431, 0.768, 0.7277], ["Ga", 0.0258, 0.0774, 0.09], ["Ga", 0.0562, 0.9144, 0.8324], ["Ga", 0.9906, 0.1578, 0.4344], ["O", 0.2696, 0.6188, 0.1361], ["O", 0.752, 0.0484, 0.9458], ["O", 0.7548, 0.2732, 0.3858], ["Ga", 0.5863, 0.99, 0.4446], ["Ga", 0.0277, 0.8098, 0.1932], ["O", 0.3044, 0.4146, 0.7647], ["O", 0.9461, 0.1997, 0.8213], ["Ga", 0.9208, 0.7231, 0.9497], ["O", 0.5514, 0.6726, 0.975], ["O", 0.1538, 0.8182, 0.2754], ["O", 0.9188, 0.8098, 0.3204], ["O", 0.8293, 0.7377, 0.5675], ["O", 0.354, 0.4806, 0.3128], ["Ga", 0.0904, 0.4691, 0.5679], ["Ga", 0.9211, 0.0992, 0.6955], ["O", 0.6278, 0.428, 0.2703], ["O", 0.0582, 0.2888, 0.3866], ["O", 0.703, 0.2178, 0.129], ["Ga", 0.4315, 0.0339, 0.8861], ["O", 0.508, 0.1189, 0.3912], ["O", 0.9159, 0.1933, 0.0818], ["Ga", 0.1803, 0.1573, 0.8727], ["Ga", 0.418, 0.2601, 0.0137], ["Si", 0.702, 0.0721, 0.8142], ["O", 0.9428, 0.6545, 0.7878], ["O", 0.4654, 0.2764, 0.1707], ["O", 0.0933, 0.0378, 0.9348], ["O", 0.3693, 0.1702, 0.6005], ["O", 0.8007, 0.6017, 0.3817], ["O", 0.5482, 0.6358, 0.3943]]}, "run_times": ["r²SCAN and HSE06 on the channel's crystal in our DFT code (8 atoms): 26 s on 16 vCPUs (Intel Xeon).", "melt, quench and vibrations of the glass with PET-MAD, 6 runs (125 atoms): 2,671 to 3,158 s each on 4 vCPUs (AMD EPYC).", "r²SCAN relaxation of the glass in our DFT code, 6 runs (125 atoms): 157 to 601 s each on 16 vCPUs (AMD EPYC, Intel Xeon).", "levels of the glass in our DFT code, once with HSE06 and twice with dielectric-dependent PBE0, 6 runs (125 atoms): 372 to 672 s each on 16 vCPUs (AMD EPYC).", "melt and quench of the insulator on the channel with PET-MAD, 10 runs (239 atoms): 637 to 1,332 s each on 16 vCPUs (AMD EPYC, Intel Xeon).", "r²SCAN relaxation of the stack in our DFT code, 10 runs (239 atoms): 122 to 452 s each on 16 vCPUs (AMD EPYC, Intel Xeon)."]}